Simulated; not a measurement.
{"formula": "CuC2N3", "space_group": "Cmcm", "property": "point defect", "of": {"defect": "Cd on Cu's site"}, "method": {"name": "r²SCAN+rVV10 supercell at one k-point, searched from several starting structures in PBEsol, relaxed in VASP, given its energies by single points in our DFT code, corrected for its size, and set against HSE06's band edges", "program": "VASP 6.6.1 for the supercells' structures, with our DFT code for their energies, our DFT code for the band edges and the permittivity, and pydefect 0.10.1 for the correction", "known_error": "Twenty donors' levels were 0.15 eV from measured ones on average, but the seven deeper than 0.1 eV were 0.4 off and the worst 1.4; formation energies were 0.5 eV off for Schottky and Frenkel pairs, nearly all in halides, and a like calculation of neutral oxygen vacancies was 0.8 eV off. All those tests but the oxygen vacancies' had VASP's energies for the supercells, and not our DFT code's. The cells weren't relaxed again in our DFT code, which would usually change the energies only slightly. A capture's relaxation and emission peak are more sensitive to that."}, "notes": ["Charges from +1 to −1 were calculated, in a supercell of 108 atoms whose images lie 10.1 Å apart. There, at one mean-value k-point, away from Γ, VASP relaxed eight defect structures with PBEsol, and then, with r²SCAN+rVV10, the best at each charge that the defect held. A relaxation stops, often at its first step in the second functional, once it is predicted to gain under 4 meV more in the first or 8 meV in the second, and that gain is counted. One that runs out of steps may have up to 50 meV left. The size correction (after Kumagai and Oba) uses a static permittivity of 4.1 to 8.4 by axis.", "The remaining notes are on the crystal's structure and ground state.", "The gap in r²SCAN+rVV10 is typically 20 to 30% too narrow, by our tests."], "caution": "Some of these results are doubtful; see the notes after them.", "values": {"host_band_gap_eV": 3.4, "stable_charges": [1, 0, -1], "transition_levels": [{"charges": "+1/0", "above_valence_band_eV": 2.27, "below_conduction_band_eV": 1.13}, {"charges": "0/-1", "above_valence_band_eV": 2.94, "below_conduction_band_eV": 0.46}], "formation_energy_with_fermi_level_at_valence_band_top_eV": {"+1": -1.2, "0": 1.07, "-1": 4.01}, "formation_energy_with_fermi_level_in_mid_gap_eV": 0.5, "growth_for_these_energies": {"chemical_potentials_from_elements_at_0_K_eV": {"Cd": -0.2, "Cu": 0.0}, "in_equilibrium_with": ["the phases into which the crystal would decompose, in its place", "elemental C", "elemental Cu", "solid CdCN₂ from the Materials Project"]}, "unpaired_electrons": {"+1": 0, "0": 1, "-1": 0}, "capture_of_a_carrier": {"charge_before": 0, "captures": "hole", "zero_phonon_line_eV": 2.27, "relaxation_energy_eV": 0.56, "mean_phonon_energy_meV": 60, "huang_rhys_factor": null, "classical_barrier_to_nonradiative_capture_eV": null, "emission_peak_if_radiative_eV": 1.72, "emission_width_at_300_K_eV": 0.47}}, "structure": {"cell": {"a": 3.37, "b": 5.791, "c": 15.611}, "sites": [["Cu", "4a", 0, 0, 0], ["C", "8f", 0, 0.1842, 0.1767], ["N", "4c", 0, 0.2846, 0.25], ["N", "8f", 0, 0.1197, 0.1059]], "relaxed_in": "r²SCAN+rVV10", "starting_structure": "a calculated one from the Materials Cloud three-dimensional crystals database, as copied in the data set Massive Atomic Diversity"}, "ground_state": {"method": "r²SCAN+rVV10", "program": "our DFT code", "energy_above_hull_meV_per_atom": 346, "magnetic_order": "none"}, "notes_on_the_results": {"notes": ["Aligned by the mean electrostatic potential, HSE06's valence-band top lies 0.74 eV below r²SCAN+rVV10's, and its conduction-band bottom 0.36 eV above r²SCAN+rVV10's, whose gap is 2.30 eV with the supercell's settings. Unless it is said below, a deep level stays put while those edges move, so its depth changes by that edge's shift.", "The formation energies and levels are from single points in our DFT code with r²SCAN+rVV10, at the same k-point, on the structures that VASP relaxed: the perfect cell's and the defect's at charges of +1, 0 and −1. The elements' energies are our DFT code's too, as the chemical potentials are. The structures, the spins, the orbitals that decide which states count and the relaxation that follows a capture are VASP's. So are r²SCAN's own gap and band edges above.", "At a charge of +1, it has 3 N at 2.15 to 2.56 Å, where Cu had 2 N at 1.79 Å, and lies 1.2 Å off the site. At a charge of 0, with one unpaired electron and 49% of the atoms' spin on one Cd and one Cu, it has 2 N at 2.23 to 2.26 Å and 1 Cu at 2.65 Å, where Cu had 2 N at 1.79 Å, and lies 0.9 Å off the site. At a charge of −1, it has 2 N at 2.32 to 2.35 Å and 2 Cu at 2.59 Å, where Cu had 2 N at 1.79 Å, and lies 0.7 Å off the site, and 2 N atoms have moved 0.8 to 0.9 Å off their sites.", "By these energies the crystal can't form from N₂ at 1000 K and 1 bar (−1.03 eV for N), so, of the growths that its competing phases allow, the one that needs the least of that gas is taken, whether or not it is the best. These energies put the crystal 322 meV per atom above its competing phases of other formulas, so it is taken as level with them, which narrows the chemical potentials' range or fixes them.", "At a charge of 0 the defect can capture a hole from the valence-band top, which frees 2.27 eV. The atoms then move, by 12.8 amu^½ Å in mass-weighted distance, and give 0.56 eV to phonons, so the emission peaks at 1.72 eV. Of that relaxation, 0.10 eV is the correction for the cell's size, mostly for the ions' polarisation beyond it. The motion and its forces are only those within the cell. By the forces that set off that motion, the phonons' mean energy is 60 meV. That makes the band 0.43 eV wide at half its height in the cold, and 0.47 eV at 300 K. The classical barrier to capture and the Huang–Rhys factor are too sensitive to the small forces that were left on the initial structure to be given. Any error in HSE06's gap passes into these energies. Stiff modes rule the phonons' mean energy, and far softer ones the atoms' motion, so a Huang–Rhys factor made from that energy couldn't be trusted. In our tests in GaN, this method's emission peaks were 0.15 to 0.9 eV too low.", "At a charge of −1 at least one starting structure didn't settle, or rearranged the whole cell, and is left out.", "With the Fermi level less than 1.20 eV above the valence-band top its energy is below zero, so it would form until it had pushed the Fermi level back. No growth is in equilibrium with so unstable a crystal. Its own atoms' chemical potentials are on average 0.32 eV higher than those that are used, and one element's may be many times that, which would shift the formation energies, but not the levels. The supercell's shape and volume were held, and the strain around this Cd reaches its images, so the formation energies may be too high or too low.", "Only the nearest neighbours are listed, so longer bonds may be left out. HSE06 often makes so wide a gap too narrow, by a few tenths of an eV or, in the widest, by over 2 eV, so levels may lie further from one edge or both than is given, and one just inside the true gap may be missed. The edges' error also passes into the formation energies of charged states, and of those with a shallow or localised carrier."]}, "run_times": {"this_property": ["Our DFT code, r²SCAN single point, 2 runs (12 atoms): 7 s (288 k-points) and 9 s (60 k-points) on 4 vCPUs.", "Our DFT code, r²SCAN single point with band energies, 3 runs (12 atoms): from 5 s (60 k-points, bands at 12 k-points) to 13 s (60 k-points, bands at 106 k-points) on 4 vCPUs (Intel Xeon 6975P-C), summing to 28 s.", "Our DFT code, HSE06 single point with band energies (12 atoms, 60 k-points, bands at 2 k-points): 10 min on 16 vCPUs (AMD EPYC).", "Our DFT code, r²SCAN DFPT Γ-point phonons, permittivity and Born charges with their ground state (12 atoms, 128 k-points, further k-points of its own for the field's response): 2.3 min on 4 vCPUs (Intel Xeon Platinum 8488C).", "pydefect, finite-size charge corrections, 9 runs: 2 to 4 s each on 4 vCPUs, summing to 30 s.", "Our DFT code, r²SCAN+rVV10 single point, 4 runs (108 atoms, 1 k-point): from 43 s (charged cell) to 2.8 min (spin-polarised) on 4 vCPUs (Intel Xeon), summing to 7.2 min.", "Our DFT code, r²SCAN+rVV10 single point with band energies (12 atoms, 150 k-points, bands at 4 k-points): 14 s on 4 vCPUs (Intel Xeon).", "Its runs, timed or not, include those on the perfect crystal, and any on an element, but not those behind its hull of competing phases."]}}